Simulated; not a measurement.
{"formula": "CaFe2O2(AsO4)2", "space_group": "C2/m", "property": "relaxed structure and formation energy", "method": {"name": "r²SCAN+U (U = 2.5 eV on Fe)", "program": "dft", "known_error": "On oxides and halides with a U in our tests, it missed measured formation enthalpies by 0.03 eV per atom and volumes by 1% on average. Its competing phases and elements may have used any of our builds. Put on one zero, their energies agreed within 0.13 meV per atom in nine of ten, but about one magnetic run in fifty ended in another state."}, "notes": ["The hull is built from a list of measured and predicted phases of these elements, in the same method. Most of those were relaxed by a learned potential and then loosely by DFT, which in a few left the potential's cell as it was.", "The energies of the metals with a U, and of O₂, F₂ and Cl₂, each have a shift that is fitted to measured formation enthalpies.", "A label such as O1 counts that element's sites, in the structure's order.", "The formation energy is relative to fcc Ca, Fe's fitted energy, black As (not its usual form) and O₂'s fitted energy.", "The relaxed crystal is itself among the listed phases, one from the Materials Project.", "Its gap is called direct or indirect in the zone of the magnetic cell, which is twice as large as the crystal's primitive cell and folds its bands.", "In our tests on oxides, the gap in r²SCAN with a U missed measured ones by 0.5 eV on average, and was about as often too wide as too narrow.", "r²SCAN+U can choose the wrong magnetic order, or give one to a crystal that really has none."], "caution": "Some of these results are doubtful; see the notes after them.", "values": {"formation_energy_eV_per_atom": -1.632, "energy_above_hull_meV_per_atom": 156, "band_gap_eV": 0.91, "gap_is_direct": false, "least_direct_gap_eV": 1.04, "density_g_per_cm3": 4.18, "volume_Å3_per_atom": 12.22, "magnetic_order": "antiferromagnetic", "kind_of_order_is_decided_in_this_method": true, "net_moment_μB_per_formula_unit": 0.0, "dimensions_of_bonding": 3, "is_polar": false, "nearest_neighbours_Å": {"As–O": 1.64, "Fe–O": 1.81, "Ca–O": 2.39}, "neighbours": {"Ca": "6 O (2 at 2.39 and 4 at 2.44 Å) [CaO₆ octahedron, angles 80 to 100°; 2 more O at 3.21 Å]", "Fe": "6 O (2 at 1.81, 2 at 1.99 and 2 at 2.04 Å) [FeO₆ octahedron, uneven bonds, angles 79 to 101°]", "As": "4 O (1 at 1.64, 2 at 1.70 and 1 at 1.73 Å) [AsO₄ tetrahedron, angles 107 to 113°]", "O1": "2 Fe at 1.81 Å (109° apart)", "O2": "1 As at 1.64 Å and 1 Ca at 2.39 Å", "O3": "1 As at 1.73 Å and 2 Fe at 2.04 Å", "O4": "1 As at 1.70 Å, 1 Fe at 1.99 Å (As–O–Fe 119°) and 1 Ca at 2.44 Å"}, "shortest_distances_of_other_pairs_Å": {"Fe–Fe": 2.94, "Ca–Fe": 3.87}, "lowest_mixture_of_other_formulas": [{"formula": "CaAs2O6", "space_group": "P-31m", "share_of_atoms": 0.6, "formation_energy_eV_per_atom": -2.034, "structure_is_from": "the Materials Project"}, {"formula": "Fe2O3", "space_group": "R-3c", "share_of_atoms": 0.333, "formation_energy_eV_per_atom": -1.703, "structure_is_from": "the Materials Project"}, {"formula": "O2", "share_of_atoms": 0.067}], "energy_above_that_mixture_meV_per_atom": 156}, "structure": {"cell": {"a": 8.846, "b": 5.886, "c": 7.706, "beta": 113.95}, "sites": [["Ca", "2a", 0, 0, 0], ["Fe", "4f", 0.25, 0.25, 0.5], ["As", "4i", 0.4236, 0, 0.2161], ["O", "4i", 0.1719, 0, 0.5724], ["O", "4i", 0.2721, 0, 0.0043], ["O", "4i", 0.3347, 0, 0.3792], ["O", "8j", 0.0461, 0.2651, 0.2597]], "relaxed_in": "r²SCAN+U (U = 2.5 eV on Fe)", "before_relaxation": {"source": "a calculated one from the Alexandria database", "space_group": "C2/m", "cell": {"a": 8.9, "b": 6.028, "c": 7.851, "beta": 113.22}, "sites": [["Ca", "2a", 0, 0, 0], ["Fe", "4f", 0.25, 0.25, 0.5], ["As", "4i", 0.4251, 0, 0.2189], ["O", "4i", 0.1653, 0, 0.5699], ["O", "4i", 0.2707, 0, 0.0107], ["O", "4i", 0.3358, 0, 0.3846], ["O", "8j", 0.0478, 0.2663, 0.2581]]}}, "notes_on_the_results": {"notes": ["DFT reaches this structure both by itself and after a learned potential has taken the relaxation's first steps. No distortion of lower symmetry was looked for, except any that an order of spins or orbitals brings, so the crystal may be unstable against one.", "Through its 6 O, Ca shares corners with 4 Fe and 6 As. Through its 6 O, Fe shares edges with 2 Fe, and corners with 2 Ca and 4 As. Through its 4 O, As shares corners with 3 Ca and 4 Fe.", "Another structure of this formula, one from the Materials Project in space group Cccm, lies 18 meV per atom below the crystal. That structure has a formation energy of −1.650 eV per atom and 11.9 Å³ per atom, and is listed with 60 atoms in its primitive cell. On its own mesh of k-points, that structure's gap is 0.9 eV in r²SCAN+U (a full calculation may find another magnetic order, and a gap that differs by about 1 eV). The Materials Project or the COD lists a sample in that space group.", "Occupations of the d shells' natural orbitals, out of 1 for each spin, with U = 2.5 eV on Fe: Fe, majority 1.00, 0.99 × 3, 0.72 and minority 0.37, 0.25 × 2, 0.13, 0.09.", "The electrons with a U may settle in several states, and this is the lowest that a search found in this cell."]}, "run_times": {"relaxation_and_ground_state": ["The learned potential PET-OMat, first guess at the structure, which DFT may not use (15 atoms): 17 s on 4 vCPUs (AMD EPYC).", "r²SCAN+U single point, 8 runs: from 12 s (15 atoms, 120 k-points, light settings) to 16 s (30 atoms, 16 k-points, spin-polarised, light settings) on 4 vCPUs (AMD EPYC), summing to 1.9 min.", "r²SCAN+U single point, 18 runs (spin-polarised): from 10 s (15 atoms, 120 k-points, light settings) to 66 s (30 atoms, 128 k-points) on 16 vCPUs (AMD EPYC), summing to 6.2 min.", "r²SCAN+U search for the lowest filling of the orbitals, 3 runs (spin-polarised, light settings): from 11 s (15 atoms, 16 k-points) to 13 s (30 atoms, 9 k-points) on 4 vCPUs (AMD EPYC), summing to 35 s.", "r²SCAN+U relaxation, 4 runs (spin-polarised): from 15 s (15 atoms, 48 k-points, 8 steps) to 54 s (30 atoms, 60 k-points, 6 steps) on 16 vCPUs (AMD EPYC), summing to 2.5 min.", "r²SCAN+U single point with band energies, 2 runs (30 atoms, 128 k-points, spin-polarised): 47 s (bands at 37 k-points) and 57 s (bands at 107 k-points) on 16 vCPUs (AMD EPYC).", "Together these used 3.0 vCPU-hours."]}}